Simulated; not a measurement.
{"material": "Ti(0001) on CoSi₂(110) (fluorite structure)", "family": "metal films on ceramics with which they would react", "design": {"metal": "Ti(0001)", "substrate": "CoSi2(110)"}, "interface": "Ti(0001) on CoSi₂(110) (fluorite structure)", "metal_structure": "hcp", "model": "A clean film on a clean face, at 0 K. It is strained to a common cell with at least six of its atoms to a layer, and never to a smaller one or a multiple of that, even where the two lattices match, so it usually meets the face at many different sites. The work of adhesion is the work to part them, or twice the metal's surface energy if that is less. The contact angle follows from it by the Young–Dupré equation.", "method": "r²SCAN+rVV10 with PAW at 450 eV, in the DFT code. The learned potential PET-MAD searched for the face's reconstruction and the film's placing, and DFT relaxed the lowest that it found, with the ceramic's lower half held and the film's outer layers rigid. There is no dipole correction. Each material's crystal and surface energy, and an insulator's band edges, were calculated once beforehand, and aren't among this design's timed runs.", "check_against_measurements": {"summary": "This method failed its check. On 45 pairs that would react, changes in the work of adhesion were 1.3 J/m² from those of liquid drops, mostly read at second hand, where 0.45 was allowed and predicting none gives 0.94. Under half of the large changes had the right sign. The drops' works were divided by 0.78, for temperature. A real drop lies on the products of its reaction, while this film lies on the unreacted crystal. The angle was not scored, and the height and any barrier are unchecked.", "properties": {}}, "work_of_adhesion_J_per_m2": 4.78, "work_to_part_J_per_m2": 4.78, "work_to_part_before_sides_relax_J_per_m2": 5.16, "work_to_part_by_PET_MAD_J_per_m2": 4.21, "given_back_as_sides_relax_J_per_m2": {"film": 0.14, "ceramic": 0.24}, "contact_angle_degrees": 9, "metal_surface_energy_J_per_m2": 2.4, "ceramic_surface_energy_mean_of_both_faces_J_per_m2": 2.19, "first_layer_above_highest_ceramic_atom_angstrom": 2.01, "first_layer_to_nearest_ceramic_atom": {"Ti–Si": {"least_angstrom": 2.47, "mean_angstrom": 2.61, "film_atoms": 11, "film_atoms_near_the_least": 11, "near_means_within_angstrom": 0.35}, "Ti–Co": {"least_angstrom": 2.39, "mean_angstrom": 2.77, "film_atoms": 11, "film_atoms_near_the_least": 6, "near_means_within_angstrom": 0.35}}, "in_the_top_angstrom_of_a_cell_of_the_bare_face": "1 Co and 2 Si", "area_angstrom2": 79.7, "film_principal_strains": [0.02, -0.0435], "angle_as_laid_between_film_shortest_in_plane_bond_and_face_shortest_repeat_degrees": 19.5, "k_mesh": [4, 3, 1], "crystals": ["CoSi₂ is indexed in Fm-3m, with a = 5.308 Å, as DFT relaxed it. It started from the Crystallography Open Database's entry 1008148, which PET-MAD relaxed first."], "structure_relaxed_by_PET_MAD": {"cell_angstrom": [[7.506, 0.0, 0.0], [0.0, 10.615, 0.0], [0.0, 0.0, 27.729]], "elements": ["Si", "Si", "Si", "Si", "Si", "Si", "Si", "Si", "Co", "Co", "Co", "Co", "Si", "Si", "Si", "Si", "Si", "Si", "Si", "Si", "Co", "Co", "Co", "Co", "Si", "Si", "Si", "Si", "Si", "Si", "Si", "Si", "Co", "Co", "Co", "Co", "Si", "Si", "Si", "Si", "Si", "Si", "Si", "Si", "Co", "Co", "Co", "Co", "Si", "Si", "Si", "Si", "Si", "Si", "Si", "Si", "Co", "Co", "Co", "Co", "Ti", "Ti", "Ti", "Ti", "Ti", "Ti", "Ti", "Ti", "Ti", "Ti", "Ti", "Ti", "Ti", "Ti", "Ti", "Ti", "Ti", "Ti", "Ti", "Ti", "Ti", "Ti", "Ti", "Ti", "Ti", "Ti", "Ti", "Ti", "Ti", "Ti", "Ti", "Ti", "Ti", "Ti", "Ti", "Ti", "Ti", "Ti", "Ti", "Ti", "Ti", "Ti", "Ti", "Ti"], "positions_angstrom": [[1.883, 3.995, 5.572], [1.883, 9.302, 5.572], [5.636, 3.995, 5.572], [5.636, 9.302, 5.572], [1.883, 1.321, 5.571], [1.883, 6.629, 5.571], [5.636, 1.321, 5.571], [5.636, 6.629, 5.571], [0.007, 0.004, 5.5], [0.007, 5.311, 5.5], [3.76, 0.004, 5.5], [3.76, 5.311, 5.5], [0.004, 1.316, 7.375], [0.004, 6.624, 7.375], [3.757, 1.316, 7.375], [3.757, 6.624, 7.375], [0.004, 3.996, 7.374], [0.004, 9.303, 7.374], [3.757, 3.996, 7.374], [3.757, 9.303, 7.374], [1.88, 2.656, 7.408], [1.88, 7.964, 7.408], [5.634, 2.656, 7.408], [5.634, 7.964, 7.408], [1.877, 3.981, 9.267], [1.877, 9.288, 9.267], [5.63, 3.981, 9.267], [5.63, 9.288, 9.267], [1.877, 1.327, 9.267], [1.877, 6.635, 9.267], [5.63, 1.327, 9.267], [5.63, 6.635, 9.267], [0.0, 0.0, 9.267], [0.0, 5.308, 9.267], [3.753, 0.0, 9.267], [3.753, 5.308, 9.267], [0.017, 1.324, 11.134], [-0.055, 6.58, 11.194], [3.811, 1.298, 11.123], [3.735, 6.625, 11.165], [-0.015, 3.98, 11.133], [0.055, 9.335, 11.184], [3.694, 4.012, 11.119], [3.775, 9.301, 11.173], [1.894, 2.626, 11.132], [1.859, 7.933, 11.206], [5.612, 2.68, 11.141], [5.642, 7.98, 11.202], [1.685, 3.8, 13.019], [2.02, 9.203, 13.068], [5.364, 4.034, 12.943], [5.91, 9.357, 13.05], [2.119, 1.271, 12.938], [1.575, 6.569, 13.072], [5.836, 1.512, 13.037], [5.503, 6.692, 13.057], [0.234, 0.105, 13.133], [-0.226, 5.163, 13.154], [4.028, 0.03, 13.09], [3.465, 5.299, 13.073], [11.219, 13.27, 14.795], [10.345, 10.459, 15.184], [9.936, 7.518, 15.3], [9.273, 15.395, 15.296], [8.396, 12.388, 15.176], [7.733, 9.339, 15.193], [7.236, 17.192, 15.219], [6.537, 14.162, 15.196], [5.702, 11.087, 15.284], [12.515, 8.37, 15.233], [12.151, 16.052, 15.173], [10.962, 14.875, 17.44], [10.253, 12.118, 17.416], [9.494, 9.14, 17.554], [8.854, 16.906, 17.586], [8.189, 13.983, 17.54], [7.509, 11.107, 17.484], [6.759, 8.218, 17.518], [6.188, 15.883, 17.524], [12.924, 12.99, 17.424], [12.169, 10.024, 17.552], [11.582, 7.116, 17.556], [11.233, 13.247, 19.916], [10.551, 10.352, 19.916], [9.868, 7.457, 19.916], [9.186, 15.177, 19.916], [8.503, 12.282, 19.916], [7.821, 9.387, 19.916], [7.139, 17.107, 19.916], [6.456, 14.212, 19.916], [5.774, 11.317, 19.916], [12.598, 8.422, 19.916], [11.915, 16.142, 19.916], [10.778, 14.856, 22.229], [10.096, 11.96, 22.229], [9.413, 9.065, 22.229], [8.731, 16.786, 22.229], [8.049, 13.89, 22.229], [7.366, 10.995, 22.229], [6.684, 8.1, 22.229], [6.001, 15.821, 22.229], [12.825, 12.926, 22.229], [12.143, 10.03, 22.229], [11.46, 7.135, 22.229]]}, "structure_relaxed_by_DFT": {"cell_angstrom": [[7.506, 0.0, 0.0], [0.0, 10.615, 0.0], [0.0, 0.0, 27.729]], "elements": ["Si", "Si", "Si", "Si", "Si", "Si", "Si", "Si", "Co", "Co", "Co", "Co", "Si", "Si", "Si", "Si", "Si", "Si", "Si", "Si", "Co", "Co", "Co", "Co", "Si", "Si", "Si", "Si", "Si", "Si", "Si", "Si", "Co", "Co", "Co", "Co", "Si", "Si", "Si", "Si", "Si", "Si", "Si", "Si", "Co", "Co", "Co", "Co", "Si", "Si", "Si", "Si", "Si", "Si", "Si", "Si", "Co", "Co", "Co", "Co", "Ti", "Ti", "Ti", "Ti", "Ti", "Ti", "Ti", "Ti", "Ti", "Ti", "Ti", "Ti", "Ti", "Ti", "Ti", "Ti", "Ti", "Ti", "Ti", "Ti", "Ti", "Ti", "Ti", "Ti", "Ti", "Ti", "Ti", "Ti", "Ti", "Ti", "Ti", "Ti", "Ti", "Ti", "Ti", "Ti", "Ti", "Ti", "Ti", "Ti", "Ti", "Ti", "Ti", "Ti"], "positions_angstrom": [[1.883, 3.995, 5.572], [1.883, 9.302, 5.572], [5.636, 3.995, 5.572], [5.636, 9.302, 5.572], [1.883, 1.321, 5.571], [1.883, 6.629, 5.571], [5.636, 1.321, 5.571], [5.636, 6.629, 5.571], [0.007, 0.004, 5.5], [0.007, 5.311, 5.5], [3.76, 0.004, 5.5], [3.76, 5.311, 5.5], [0.004, 1.316, 7.375], [0.004, 6.624, 7.375], [3.757, 1.316, 7.375], [3.757, 6.624, 7.375], [0.004, 3.996, 7.374], [0.004, 9.303, 7.374], [3.757, 3.996, 7.374], [3.757, 9.303, 7.374], [1.88, 2.656, 7.408], [1.88, 7.964, 7.408], [5.634, 2.656, 7.408], [5.634, 7.964, 7.408], [1.877, 3.981, 9.267], [1.877, 9.288, 9.267], [5.63, 3.981, 9.267], [5.63, 9.288, 9.267], [1.877, 1.327, 9.267], [1.877, 6.635, 9.267], [5.63, 1.327, 9.267], [5.63, 6.635, 9.267], [0.0, 0.0, 9.267], [0.0, 5.308, 9.267], [3.753, 0.0, 9.267], [3.753, 5.308, 9.267], [0.002, 1.334, 11.116], [-0.058, 6.58, 11.186], [3.803, 1.298, 11.113], [3.745, 6.633, 11.134], [-0.012, 3.974, 11.114], [0.056, 9.341, 11.186], [3.694, 4.008, 11.105], [3.763, 9.3, 11.146], [1.891, 2.623, 11.122], [1.862, 7.929, 11.196], [5.606, 2.684, 11.121], [5.645, 7.994, 11.186], [1.683, 3.816, 12.992], [2.011, 9.231, 13.03], [5.35, 4.034, 12.924], [5.918, 9.389, 13.03], [2.137, 1.281, 12.935], [1.561, 6.545, 13.054], [5.82, 1.498, 12.998], [5.497, 6.688, 13.02], [0.244, 0.133, 13.132], [-0.253, 5.158, 13.142], [4.026, 0.016, 13.07], [3.463, 5.316, 13.044], [11.233, 13.28, 14.767], [10.362, 10.441, 15.159], [9.923, 7.555, 15.241], [9.256, 15.415, 15.256], [8.442, 12.409, 15.169], [7.758, 9.351, 15.15], [7.217, 17.196, 15.163], [6.537, 14.194, 15.171], [5.726, 11.111, 15.258], [12.527, 8.36, 15.202], [12.13, 16.078, 15.129], [10.993, 14.856, 17.337], [10.32, 12.119, 17.338], [9.531, 9.131, 17.478], [8.874, 16.915, 17.508], [8.21, 13.975, 17.467], [7.582, 11.115, 17.411], [6.788, 8.218, 17.423], [6.206, 15.91, 17.443], [12.953, 13.008, 17.342], [12.202, 9.982, 17.455], [11.592, 7.107, 17.451], [11.221, 13.235, 19.826], [10.539, 10.34, 19.826], [9.857, 7.445, 19.826], [9.174, 15.166, 19.826], [8.492, 12.27, 19.826], [7.809, 9.375, 19.826], [7.127, 17.096, 19.826], [6.445, 14.2, 19.826], [5.762, 11.305, 19.826], [12.586, 8.41, 19.826], [11.904, 16.131, 19.826], [10.766, 14.844, 22.139], [10.084, 11.949, 22.139], [9.402, 9.054, 22.139], [8.719, 16.774, 22.139], [8.037, 13.879, 22.139], [7.354, 10.984, 22.139], [6.672, 8.089, 22.139], [5.99, 15.809, 22.139], [12.814, 12.914, 22.139], [12.131, 10.019, 22.139], [11.449, 7.124, 22.139]]}, "notes_on_the_results": {"warnings": ["The ceramic itself would cleave for less than the work of adhesion, at 4.38 J/m².", "By PET-MAD's energies of known phases, these two would react, by 0.57 eV an atom. This is their contact before any new phase has grown."]}, "run_times": ["search of a film's placings with PET-MAD (104 atoms): 56 s on 16 vCPUs (AMD EPYC).", "r²SCAN+rVV10 relaxation of a slab, 5 runs (44 to 104 atoms): 48 to 1,383 s each on 16 vCPUs (AMD EPYC, Intel Xeon)."]}